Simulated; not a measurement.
{"title": "As in place of Ge, by its depth in Cl-covered Ge(110)", "sort": "surface segregation", "process": "epitaxy on Ge from the vapour, or its doping, pretreatment or contamination", "equation": "As (deep) + Ge (shallow) → As (shallow) + Ge (deep)", "surface": "Cl-covered Ge(110): unreconstructed. Each dangling bond bears Cl. That layer is crowded, so taking an atom from it also relieves strain.", "series": [{"series": "surface segregation, as the crystal changes (dopant: As; face: (110); cover: Cl)", "what_changes": "the crystal", "here": "Ge"}, {"series": "surface segregation, as the face changes (dopant: As; crystal: Ge; cover: Cl)", "what_changes": "the face", "here": "(110)"}, {"series": "surface segregation, as the cover changes (dopant: As; crystal: Ge; face: (110))", "what_changes": "the cover", "here": "Cl"}, {"series": "surface segregation, as the dopant changes (crystal: Ge; face: (110); cover: Cl)", "what_changes": "the dopant", "here": "As"}], "method": {"slab": "The slab has 9 atomic layers, and was built at the bulk's r²SCAN+rVV10 lattice constants. Its lowest layer is held, as is the underside's ending of H. The top's reconstruction and cover were chosen, and weren't tested against others. The dopant was relaxed from the lattice's sites. No other form, such as an interstitial, was searched for. For this record DFT relaxed all but the 24 held atoms of the slab's 132 (Ge₁₀₇AsH₁₂Cl₁₂), in a periodic cell of 12.00 by 11.31 Å at 90° (1.36 nm²) that is 32.5 Å high.", "dft": "Plane-wave PAW DFT in our DFT code, with a cutoff of 510 eV (around which the plane waves fade out), a 2×2 mesh of k-points shifted from Γ by 0.5 and 0.5 of a step, Gaussian smearing of 0.02 eV and a dipole correction. Each gas is one molecule in a box, at the same cutoff. Structures were converged on r²SCAN+rVV10's own forces, to 0.03 eV/Å unless a doubt says otherwise, by our optimiser, in which a learned potential only chooses the next point. Each energy is then a single point with a search for lower electronic states, magnetic ones included. The values in HSE06-D3(BJ), rev-vdW-DF2, RPBE and ωB97M-V are such single points on r²SCAN+rVV10's structures, and not those methods' own minima or saddles. RPBE has no dispersion term, so can put a state that dispersion binds, as it does a large adsorbed molecule, far too high.", "search": "Each slab was relaxed by DFT from the built lattice, with no search for rebuilt forms, so a lower form may exist.", "warnings": "The optimiser's points go through the program's interface for dynamics, which can warn of a trajectory's energy whenever the search jumps to an unrelated structure. A real change of electronic state at a given structure shows against its single point, and is then listed as a doubt."}, "known_errors": ["This sort of step missed our check against measurements. Against 6 measured segregation enthalpies on Si(001) and Ge(001), r²SCAN+rVV10 was off by 0.29 eV on average (53% of their mean size), and too low in 4. On the same structures the error was 0.30 eV (53%) in HSE06-D3(BJ), 0.26 eV (47%) in rev-vdW-DF2, 0.28 eV (51%) in RPBE. Of 9 differences over 0.3 eV between those cases, r²SCAN+rVV10 had the right sign in 8, and was off by 0.39 eV (72%) on average. The references are all one laboratory's, from growth that may not have reached equilibrium, and no compound was checked.", "On our structures, mostly of non-metals, VASP's single points repeated 133 of r²SCAN+rVV10's barriers to 0.008 eV on average (1% of their mean size), and 159 reaction energies to 0.012 eV (1%). A finer k-mesh moved such values by under 0.01 eV on average (under 1%), and by 0.17 eV at most.", "Segregation energies can depend more on the k-mesh than that average, where the dopant gives a carrier. A dopant can also give its carrier to the surface's own states, and its energy then needn't have levelled off by the deep reference's layer.", "Energies are electronic ones, extrapolated to no smearing, with no zero-point, thermal or entropy terms and no spin–orbit coupling. They hold for this slab and coverage, and the slab's size wasn't varied for this case."], "doubts": ["Some of these results are doubtful; see the notes after them."], "values": [{"quantity": "segregation energy to the top atomic layer", "definition": "The neutral slab's energy with the As atom there, less that with it in the sixth atomic layer, so it's negative where the shallower site is favoured. There is one As atom to 136 Å² of the face, so neither state is the dilute bulk's. In a covered site the As atom starts bonded to that site's Cl.", "eV": {"r²SCAN+rVV10": -0.2, "HSE06-D3(BJ)": -0.2, "rev-vdW-DF2": -0.15, "RPBE": -0.2}, "agreement": "The slab's 3 methods with dispersion agree on the sign, and span 0.05 eV, or 25% of r²SCAN+rVV10's value. RPBE, without dispersion, has the same sign as r²SCAN+rVV10."}, {"quantity": "segregation energy to the second atomic layer", "definition": "As for the value before, at this site.", "eV": {"r²SCAN+rVV10": -0.06, "HSE06-D3(BJ)": 0.0, "rev-vdW-DF2": -0.16, "RPBE": -0.15}, "agreement": "The slab's 3 methods with dispersion span 0.16 eV. RPBE, without dispersion, has the same sign as r²SCAN+rVV10."}, {"quantity": "segregation energy to the third atomic layer", "definition": "As for the value before, at this site.", "eV": {"r²SCAN+rVV10": -0.08, "HSE06-D3(BJ)": -0.06, "rev-vdW-DF2": -0.13, "RPBE": -0.19}, "agreement": "The slab's 3 methods with dispersion agree on the sign, and span 0.07 eV. RPBE, without dispersion, has the same sign as r²SCAN+rVV10."}, {"quantity": "segregation energy to the fourth atomic layer", "definition": "As for the value before, at this site.", "eV": {"r²SCAN+rVV10": -0.05, "HSE06-D3(BJ)": -0.04, "rev-vdW-DF2": -0.07, "RPBE": -0.08}, "agreement": "The slab's 3 methods with dispersion agree on the sign, and span 0.03 eV. RPBE, without dispersion, has the same sign as r²SCAN+rVV10."}, {"quantity": "segregation energy to the top atomic layer, with that site's Cl gone to the gas as ½ Cl₂", "definition": "The energy of the slab with a bare As atom in its top layer and of half a Cl₂ molecule, less that of the wholly covered slab with the As atom in the sixth atomic layer.", "eV": {"r²SCAN+rVV10": -0.14, "HSE06-D3(BJ)": -0.31, "rev-vdW-DF2": -0.06, "RPBE": -0.55}, "agreement": "The slab's 3 methods with dispersion agree on the sign, and span 0.25 eV, or 179% of r²SCAN+rVV10's value. RPBE, without dispersion, has the same sign as r²SCAN+rVV10."}], "notes": ["HSE06-D3(BJ)'s values are less sure, since the program warned of the state “As in the second atomic layer” (gap may close).", "rev-vdW-DF2's values are less sure, since the program warned of the state “As in the third atomic layer” (unconfirmed state).", "RPBE's values are less sure, since the program warned of the state “As in the third atomic layer” (unconfirmed state)."], "states": {"about": "All of these are r²SCAN+rVV10's, unless a key names another method. An atom's number is its place in the cell, and a bonded neighbour is any atom within about 1.3 times the sum of the covalent radii, which at a saddle can be a mere contact. Bader's charges are left out where their basins were doubtful, and on a slab with covalent bonds between like atoms, where their signs can mislead. Löwdin's are on another scale, and are too positive by the electrons that their orbitals miss, as their mean shows. Atoms' moments are Hirshfeld's. A slab's gap and edges are those of the whole thin slab at its k-points, surface states and underside included, so they aren't the material's own. Those points omit Γ, so they can overstate even the slab's gap, and serve only to compare states. Where a molecule has no bound empty level, its LUMO is a state of its box. The dipole is the whole cell's, and is positive where its positive end is on top.", "each": [{"state": "As in the top atomic layer", "formula": "Ge₁₀₇AsH₁₂Cl₁₂", "forms_relaxed_by_dft": 1, "bonded_neighbours_Å": {"As8": "Cl131 2.27, Ge4 2.46, Ge5 2.46, Ge20 2.64"}, "loewdin_charges_e": {"As8": 0.31, "mean of all atoms": 0.03}, "moments_muB": {"cell": 1.0, "As8": 0.21, "Cl131": 0.21, "Ge20": 0.19}, "gap_eV": {"r²SCAN+rVV10": 0.53, "HSE06-D3(BJ)": 0.85}, "band_edges_from_the_vacuum_eV": {"r²SCAN+rVV10": {"highest_filled": -6.34, "lowest_empty": -5.81}, "HSE06-D3(BJ)": {"highest_filled": -6.55, "lowest_empty": -5.7}}, "dipole_e_Å": -1.43, "positions_Å": "Ge4 2.08 4.32 23.12; Ge5 5.92 4.32 23.12; As8 4.00 5.80 23.57; Ge20 4.00 7.00 21.21; Cl131 4.00 5.69 25.83"}, {"state": "As in the second atomic layer", "formula": "Ge₁₀₇AsH₁₂Cl₁₂", "forms_relaxed_by_dft": 1, "bonded_neighbours_Å": {"As20": "Ge8 2.43, Ge32 2.47, Ge23 2.49, Ge22 2.49"}, "loewdin_charges_e": {"As20": 0.07, "mean of all atoms": 0.03}, "moments_muB": {"cell": 0.66}, "gap_eV": {"r²SCAN+rVV10": 0.03, "HSE06-D3(BJ)": 0.08}, "dipole_e_Å": -1.2, "positions_Å": "Ge8 4.00 5.65 23.07; As20 4.00 7.11 21.13; Ge22 1.95 8.52 21.34; Ge23 6.05 8.52 21.34; Ge32 4.00 5.62 19.15"}, {"state": "As in the third atomic layer", "formula": "Ge₁₀₇AsH₁₂Cl₁₂", "forms_relaxed_by_dft": 1, "bonded_neighbours_Å": {"As32": "Ge29 2.48, Ge28 2.48, Ge44 2.50, Ge20 2.56"}, "loewdin_charges_e": {"As32": 0.07, "mean of all atoms": 0.03}, "moments_muB": {"cell": 1.0, "Ge8": 0.17, "Ge20": 0.15}, "gap_eV": {"r²SCAN+rVV10": 0.35, "HSE06-D3(BJ)": 0.55}, "band_edges_from_the_vacuum_eV": {"r²SCAN+rVV10": {"highest_filled": -5.85, "lowest_empty": -5.5}, "HSE06-D3(BJ)": {"highest_filled": -5.94, "lowest_empty": -5.39}}, "dipole_e_Å": -1.49, "positions_Å": "Ge20 4.00 6.99 21.47; Ge28 2.00 4.24 19.20; Ge29 6.00 4.24 19.20; As32 4.00 5.70 19.25; Ge44 4.00 7.06 17.16"}, {"state": "As in the fourth atomic layer", "formula": "Ge₁₀₇AsH₁₂Cl₁₂", "forms_relaxed_by_dft": 1, "bonded_neighbours_Å": {"As44": "Ge47 2.50, Ge46 2.50, Ge56 2.52, Ge32 2.55"}, "loewdin_charges_e": {"As44": 0.06, "mean of all atoms": 0.03}, "moments_muB": {"cell": 1.0}, "gap_eV": {"r²SCAN+rVV10": 0.12, "HSE06-D3(BJ)": 0.23}, "band_edges_from_the_vacuum_eV": {"r²SCAN+rVV10": {"highest_filled": -5.45, "lowest_empty": -5.34}, "HSE06-D3(BJ)": {"highest_filled": -5.44, "lowest_empty": -5.21}}, "dipole_e_Å": -1.41, "positions_Å": "Ge32 4.00 5.62 19.39; As44 4.00 7.06 17.28; Ge46 1.97 8.52 17.22; Ge47 6.03 8.52 17.22; Ge56 4.00 5.64 15.20"}, {"state": "As in the sixth atomic layer", "formula": "Ge₁₀₇AsH₁₂Cl₁₂", "forms_relaxed_by_dft": 1, "bonded_neighbours_Å": {"As68": "Ge70 2.51, Ge71 2.51, Ge80 2.51, Ge56 2.53"}, "loewdin_charges_e": {"As68": 0.06, "mean of all atoms": 0.03}, "moments_muB": {"cell": 1.0}, "gap_eV": {"r²SCAN+rVV10": 0.09, "HSE06-D3(BJ)": 0.19}, "band_edges_from_the_vacuum_eV": {"HSE06-D3(BJ)": {"highest_filled": -5.39, "lowest_empty": -5.2}}, "dipole_e_Å": -1.48, "positions_Å": "Ge56 4.00 5.62 15.33; As68 4.00 7.07 13.25; Ge70 1.96 8.52 13.23; Ge71 6.04 8.53 13.23; Ge80 4.00 5.63 11.19"}, {"state": "As in the top atomic layer, without that site's Cl", "formula": "Ge₁₀₇AsH₁₂Cl₁₁", "forms_relaxed_by_dft": 1, "bonded_neighbours_Å": {"As8": "Ge20 2.44, Ge4 2.44, Ge5 2.45"}, "loewdin_charges_e": {"As8": 0.05, "mean of all atoms": 0.03}, "gap_eV": {"r²SCAN+rVV10": 1.35, "HSE06-D3(BJ)": 1.72}, "band_edges_from_the_vacuum_eV": {"r²SCAN+rVV10": {"highest_filled": -6.4, "lowest_empty": -5.05}, "HSE06-D3(BJ)": {"highest_filled": -6.63, "lowest_empty": -4.91}}, "dipole_e_Å": -1.33, "positions_Å": "Ge4 2.14 4.40 23.09; Ge5 5.86 4.40 23.08; As8 4.00 5.96 23.39; Ge20 4.00 7.01 21.18"}, {"state": "Cl₂ in the gas", "formula": "Cl₂", "bonded_neighbours_Å": {"Cl1": "Cl2 1.99"}, "loewdin_charges_e": {"Cl1": 0.05, "mean of all atoms": 0.05}, "homo_lumo_gap_eV": {"r²SCAN+rVV10": 3.47, "HSE06-D3(BJ)": 4.75}}]}, "notes_on_the_results": {"doubts": ["The program warned of the electronic state or energy of the state “As in the third atomic layer” (unconfirmed state)."]}, "run_times": ["r²SCAN+rVV10 relaxation in our DFT code, with the learned potential PET-MAD choosing the steps, 5 runs (132 atoms): 368 to 2,796 s each on 32 vCPUs (AMD EPYC, Intel Xeon).", "r²SCAN+rVV10 single point in our DFT code, with a search for lower electronic states, 5 runs (132 atoms): 185 to 1,836 s each on 32 vCPUs (AMD EPYC, Intel Xeon).", "r²SCAN+rVV10 relaxation in our DFT code, with the learned potential PET-MAD choosing the steps (131 atoms): 386 s on 16 vCPUs (Intel Xeon).", "r²SCAN+rVV10 single point in our DFT code, with a search for lower electronic states (131 atoms): 497 s on 16 vCPUs (Intel Xeon).", "r²SCAN+rVV10 relaxation of a molecule in our DFT code, with the learned potential PET-MAD choosing the steps (2 atoms): 25 s on 8 vCPUs (AMD EPYC).", "r²SCAN+rVV10 single point of a molecule in our DFT code, with a search for lower electronic states (2 atoms): 19 s on 8 vCPUs (AMD EPYC).", "rev-vdW-DF2 single point in our DFT code, with a search for lower electronic states, 5 runs (132 atoms): 401 to 1,091 s each on 32 vCPUs (AMD EPYC, Intel Xeon).", "RPBE single point in our DFT code, with a search for lower electronic states, 5 runs (132 atoms): 154 to 1,409 s each on 32 vCPUs (AMD EPYC, Intel Xeon).", "HSE06-D3(BJ) single point in our DFT code, with a search for lower electronic states, 5 runs (132 atoms): 779 to 7,310 s each on 60 vCPUs (AMD EPYC, Intel Xeon).", "rev-vdW-DF2 single point in our DFT code, with a search for lower electronic states (131 atoms): 276 s on 16 vCPUs (Intel Xeon 6975P-C).", "RPBE single point in our DFT code, with a search for lower electronic states (131 atoms): 174 s on 16 vCPUs (AMD EPYC).", "HSE06-D3(BJ) single point in our DFT code, with a search for lower electronic states (131 atoms): 1,790 s on 32 vCPUs (Intel Xeon).", "ωB97M-V single point in our DFT code, with a search for lower electronic states (131 atoms): 3,594 s on 32 vCPUs (AMD EPYC).", "rev-vdW-DF2 single point of a molecule in our DFT code, with a search for lower electronic states (2 atoms): 15 s on 8 vCPUs (Intel Xeon).", "RPBE single point of a molecule in our DFT code, with a search for lower electronic states (2 atoms): 8 s on 8 vCPUs (Intel Xeon).", "HSE06-D3(BJ) single point of a molecule in our DFT code, with a search for lower electronic states (2 atoms): 13 s on 8 vCPUs (Intel Xeon).", "ωB97M-V single point of a molecule in our DFT code, with a search for lower electronic states (2 atoms): 32 s on 8 vCPUs (Intel Xeon)."]}